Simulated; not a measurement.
{"formula": "Ba2ZnBiP", "space_group": "P2_1/m", "property": "spin–orbit splittings at the band edges", "method": {"name": "r²SCAN with spin–orbit coupling", "program": "dft", "known_error": "In our tests on 11 semiconductors with no atom heavier than tellurium, r²SCAN's split-off energies were typically 5% under the measured ones (in Carrier and Wei, arXiv:cond-mat/0403409), while its gaps are usually too narrow, and its spin splittings have had only one test against measurement (Sakano et al., arXiv:1205.3005)."}, "notes": ["The bands, and so the gap, were made self-consistent with spin–orbit coupling, with no atom moved.", "The crystal has an inversion, which with time reversal keeps every level twofold, so no band's spins are split.", "Coordinates of k are in the reciprocal axes of the conventional cell.", "The remaining notes are on the crystal's structure and ground state.", "Without spin–orbit coupling, the gap in r²SCAN+rVV10 of a compound of Pb, Bi or Po can be far wider than the real one, as it is in PbTe and Bi₂Te₃.", "With spin–orbit coupling a gap in r²SCAN+rVV10 is usually too narrow, so it needn't be nearer the real one than the gap without."], "structure": {"cell": {"a": 7.794, "b": 4.65, "c": 9.96, "beta": 106.88}, "sites": [["Ba", "2e", 0.1984, 0.25, 0.3939], ["Ba", "2e", 0.2322, 0.25, 0.9691], ["Zn", "2e", 0.5236, 0.25, 0.7413], ["Bi", "2e", 0.6783, 0.25, 0.3029], ["P", "2e", 0.8261, 0.25, 0.8261]], "relaxed_in": "r²SCAN+rVV10", "starting_structure": "a calculated one from the Alexandria database"}, "values": {"r²SCAN_gap_without_the_coupling_eV": 0.57, "r²SCAN_gap_with_the_coupling_eV": 0.42, "valence_top_at": "Γ", "conduction_bottom_at": "near k = (0.3, 0.48, −0.21)", "valence_spin_splitting_meV": 0, "valence_spin_splitting_coefficient_α_eV_Å": 0, "conduction_spin_splitting_meV": 0, "conduction_spin_splitting_coefficient_α_eV_Å": 0}, "ground_state": {"method": "r²SCAN+rVV10", "program": "dft", "energy_above_hull_meV_per_atom": 5, "magnetic_order": "none"}, "notes_on_the_results": {"notes": ["Without the coupling, neither edge is a threefold level that lies clear of the other bands, so no split-off energy is given."]}, "run_times": {"this_property": ["r²SCAN single point, 2 runs (10 atoms): 10 s (32 k-points) and 20 s (120 k-points) on 4 vCPUs (AMD EPYC).", "r²SCAN single point with band energies (10 atoms, 72 k-points, bands at 119 k-points): 12 s on 16 vCPUs (AMD EPYC).", "r²SCAN single point with band energies, 2 runs (10 atoms, 72 k-points): 17 s (bands at 15 k-points) and 22 s (bands at 20 k-points) on 4 vCPUs (AMD EPYC).", "r²SCAN+SOC single point with band energies (10 atoms, 50 k-points, with a search for the band edges over many further k-points): 21 s on 16 vCPUs (AMD EPYC).", "Together these used 13 vCPU-minutes."]}}